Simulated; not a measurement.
{"formula": "CsC4O3N2H4I", "space_group": "P-1", "property": "Seebeck coefficient against doping and temperature", "of": {"carriers": "electrons"}, "method": {"name": "Boltzmann equation at a constant relaxation time, on HSE06's bands with spin–orbit coupling, as our own script fitted them to its levels and r²SCAN's", "program": "The DFT code and BoltzTraP2 26.3.1", "known_error": "In our only tests with gaps over 1 eV in r²SCAN, on three oxides and TiCoSb, whose gaps reach 2.2 eV, it fell short of all 14 measured coefficients, typically by a third. Our checks add no k-points between the lines that a note describes, so a value can occasionally be off by several times what they show, above all where many bands cross near an edge, as in a supercell."}, "notes": ["Each mass is that of one parabolic band with as many electrons and the same conductivity or Seebeck coefficient.", "The values without an axis are for grains of all orientations side by side. In so low a symmetry the axes are the conductivity's principal ones, which are found anew at each doping and temperature.", "While one sign of carrier conducts, the coefficient depends on how the relaxation time changes with energy, and not on its length. The second set of values has scattering in proportion to the density of states, which in doped crystals missed measurements by more, nearly always falling short, and sometimes had the wrong sign.", "The highest power factor is sought among the dopings of 10¹⁷ to 10²¹ per cm³ that give the coefficient the carriers' own sign, and leave the Fermi level within 0.5 eV of the gap.", "Doping only moves the Fermi level in the static crystal's bands, which is crude at 10²¹ per cm³. Phonon drag and polarons are left out, and whether the crystal can be so doped or so heated isn't calculated.", "The remaining notes are on the crystal's structure and ground state.", "The gap in r²SCAN is typically 20 to 30% too narrow, by our tests.", "With spin–orbit coupling a gap in r²SCAN is usually too narrow, so it needn't be nearer the real one than the gap without."], "caution": "Some of these results are doubtful; see the notes after them.", "values": {"net_doping_per_cm3": [1e+18, 1e+19, 1e+20, 1e+21], "seebeck_coefficient_microvolt_per_K": {"300 K": [-683, -485, -286, -83], "600 K": [-731, -532, -334, -130], "900 K": [-752, -553, -354, -150]}, "seebeck_coefficient_with_scattering_by_density_of_states_microvolt_per_K": {"300 K": [-643, -444, -246, -45], "600 K": [-705, -506, -308, -105], "900 K": [-732, -534, -335, -131]}, "seebeck_coefficient_by_axis_microvolt_per_K": {"best conducting": {"300 K": [-684, -486, -287, -82], "600 K": [-731, -533, -334, -136], "900 K": [-759, -560, -362, -161]}, "second": {"300 K": [-683, -485, -286, -84], "600 K": [-733, -534, -335, -126], "900 K": [-745, -546, -346, -136]}, "third": {"300 K": [-680, -481, -283, -80], "600 K": [-724, -525, -326, -120], "900 K": [-743, -545, -346, -140]}}, "conductivity_over_relaxation_time_1e18_per_ohm_m_s": {"300 K": [0.0018, 0.018, 0.17, 1.1], "600 K": [0.00079, 0.0079, 0.077, 0.6], "900 K": [0.0005, 0.005, 0.049, 0.41]}, "conductivity_over_relaxation_time_by_axis_1e18_per_ohm_m_s": {"best conducting": {"300 K": [0.0026, 0.026, 0.25, 1.7], "600 K": [0.0012, 0.012, 0.11, 0.9], "900 K": [0.00076, 0.0076, 0.074, 0.63]}, "second": {"300 K": [0.0021, 0.021, 0.2, 1.3], "600 K": [0.00095, 0.0095, 0.093, 0.72], "900 K": [0.0006, 0.006, 0.059, 0.47]}, "third": {"300 K": [0.00059, 0.0058, 0.056, 0.36], "600 K": [0.00025, 0.0025, 0.025, 0.19], "900 K": [0.00015, 0.0015, 0.015, 0.12]}}, "fermi_level_above_the_conduction_band_bottom_eV": {"300 K": [-0.17, -0.11, -0.04, 0.03], "600 K": [-0.38, -0.26, -0.14, -0.01], "900 K": [-0.61, -0.43, -0.25, -0.06]}, "conductivity_mass_in_electron_masses": {"300 K": [16, 16, 17, 25], "600 K": [36, 36, 37, 47], "900 K": [56, 56, 57, 69]}, "seebeck_mass_in_electron_masses": {"300 K": [4.4, 4.3, 4.2, 2.9], "600 K": [3.1, 3.1, 3.1, 2.5], "900 K": [2.5, 2.5, 2.4, 2.0]}, "highest_power_factor_over_relaxation_time_1e10_W_per_m_K2_s": {"300 K": 1.7, "600 K": 1.3, "900 K": 1.0}, "doping_at_that_power_factor_per_cm3": {"300 K": 3e+20, "600 K": 4e+20, "900 K": 6e+20}, "seebeck_coefficient_at_that_power_factor_microvolt_per_K": {"300 K": -200, "600 K": -203, "900 K": -202}, "gap_of_these_bands_eV": 3.61}, "structure": {"cell": {"a": 7.363, "b": 7.589, "c": 9.414, "alpha": 110.54, "beta": 101.26, "gamma": 95.92}, "sites": [["Cs", "2i", 0.1745, 0.4053, 0.289], ["C", "2i", 0.2413, 0.9198, 0.6582], ["C", "2i", 0.33, 1.0003, 0.8307], ["C", "2i", 0.359, 0.2279, 0.6487], ["C", "2i", 0.3866, 0.2132, 0.9063], ["O", "2i", 0.1521, 0.7568, 0.5882], ["O", "2i", 0.393, 0.3219, 0.5721], ["O", "2i", 0.4291, 0.2981, 0.0491], ["N", "2i", 0.2764, 0.037, 0.5801], ["N", "2i", 0.3973, 0.3097, 0.8097], ["H", "2i", 0.2411, 0.9489, 0.8935], ["H", "2i", 0.233, 0.9807, 0.4596], ["H", "2i", 0.4538, 0.454, 0.8598], ["H", "2i", 0.4603, 0.9427, 0.8461], ["I", "2i", 0.1328, 0.8417, 0.1605]], "relaxed_in": "r²SCAN", "starting_structure": "a measured one from the Crystallography Open Database"}, "ground_state": {"method": "r²SCAN", "program": "dft", "energy_above_hull_meV_per_atom": 79, "magnetic_order": "none"}, "notes_on_the_results": {"notes": ["The electrons are so heavy that they may hop rather than move in bands, which the calculation assumes.", "The bands are r²SCAN's, corrected by a fit to HSE06's own levels at 37 k-points. Near the edges the fit misses a point that is left out of it by about 1 meV, on average.", "The bands have a gap of 3.61 eV, against a gap of 2.85 eV in r²SCAN with spin–orbit coupling.", "Within 0.3 eV of their bottom, the conduction bands have minima at the zone-boundary point k = (0, 0, 0.5) (one valley) and at the zone-boundary point k = (0.5, 0, −0.5) (one valley, 0.12 eV higher). Here k is in the reciprocal axes of the conventional cell. Valleys with a barrier of under 15 meV between them count as one. Where two bands cross, the interpolation can make the crossing look like a valley.", "The sums count the calculated bands' states within 1.2 eV of the band edges, with BoltzTraP2's limit on the Fermi function's argument (fd._FD_XMAX) set to 60. For the second set, our script finds the mean squared velocity at each energy in bins of 0.005 meV, on up to eight randomly shifted k-meshes.", "BoltzTraP2 interpolated the bands from 402 k-points that symmetry leaves distinct, and misses further points near the edges by about 1 meV. The crystal's lattice planes lie up to 8.5 Å apart, so each k-point near a band edge was put on a line of 16 across the zone, at right angles to those planes. As a check, the sums were repeated with lines of half as many, and with a Fourier series that is smoother from one line to the next, each time with other random shifts. That changes the given tables of Seebeck coefficients and conductivities by 1% or less, with a coefficient's size taken as at least 86 μV/K and at most 500."]}, "run_times": {"this_property": ["r²SCAN+SOC single point with band energies, 5 runs (30 atoms, 3×3×3 k-mesh): from 24 s (bands at 4 k-points) to 70 s (bands at 51 k-points) on 16 vCPUs, summing to 4.2 min.", "Gaussian-process model of a hybrid's correction to the bands, 3 runs: 1 to 2 s each on 4 vCPUs (Intel Xeon), summing to 4 s.", "HSE06+SOC single point with band energies, 3 runs (30 atoms, 12 k-points, light settings): from 73 s (bands at 9 k-points) to 91 s (bands at 12 k-points) on 32 vCPUs, summing to 4.0 min.", "r²SCAN+SOC single point with band energies, 3 runs (30 atoms, 3×3×3 k-mesh, bands at 82 k-points): 60 s to 2.3 min each on 16 vCPUs (Intel Xeon), summing to 4.7 min.", "BoltzTraP2, band interpolation and Boltzmann transport, 3 runs (30 atoms, 9 bands): from 20 s (202 irreducible k-points) to 26 s (402 irreducible k-points) on 4 vCPUs (AMD EPYC), summing to 71 s.", "BoltzTraP2, band interpolation and search for valleys (30 atoms, 9 bands, 162 irreducible k-points): 5 s on 4 vCPUs (AMD EPYC).", "Together these used 4.6 vCPU-hours."]}}